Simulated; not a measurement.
{"formula": "Ba2TcF8", "space_group": "C2/m", "property": "magnetic ordering temperature, exchange couplings and magnons", "method": {"name": "r²SCAN fit to collinear orders' energies, with a classical Monte Carlo", "program": "The DFT code and UppASD 6.0.2", "known_error": "On insulators in our tests, it came within a quarter of the measured ordering temperature for 8 of 17, and was mostly too high."}, "notes": ["These values belong to the calculated collinear order, which may well not be the real one, and another order would have others.", "The couplings are from the energies of collinear orders, with the relaxed crystal held. 10 runs were made, in cells of up to 22 atoms. The k-meshes have 30 to 36 points.", "The model leaves out anisotropy, which can hold a collinear order against a small gain.", "The Curie–Weiss temperature is much rougher than an ordering temperature, and can have the wrong sign where couplings compete.", "A coupling's neighbours are the number of such pairs that an atom of its first site has, on average.", "With the same couplings, quantum spins S would have mean-field and Curie–Weiss temperatures (S + 1)/S times as large as these classical ones.", "The remaining notes are on the crystal's structure and ground state.", "r²SCAN can choose the wrong magnetic order, or give one to a crystal that really has none."], "caution": "Some of these results are doubtful; see the notes after them.", "structure": {"cell": {"a": 10.686, "b": 8.011, "c": 4.938, "beta": 109.44}, "sites": [["Ba", "4i", 0.3354, 0, 0.6398], ["Tc", "2a", 0, 0, 0], ["F", "4i", 0.1118, 0, 0.7657], ["F", "4i", 0.4108, 0, 0.1925], ["F", "8j", 0.1179, 0.1689, 0.2412]], "relaxed_in": "r²SCAN", "starting_structure": "a calculated one from the Alexandria database"}, "values": {"curie_temperature_K": null, "mean_field_temperature_K": null, "curie_weiss_temperature_K": -0.96, "model_keeps_the_order": false, "magnon_bandwidth_meV": null, "mean_spins_with_what_they_induce_μB": {"Tc": 3.0}, "chief_couplings": [{"pair": "Tc–Tc", "distance_Å": 4.94, "neighbours": 2, "J_meV": -0.08}, {"pair": "Tc–Tc", "distance_Å": 6.68, "neighbours": 4, "J_meV": -0.03}, {"pair": "Tc–Tc", "distance_Å": 7.17, "neighbours": 4, "J_meV": 0.01}]}, "ground_state": {"method": "r²SCAN", "program": "dft", "energy_above_hull_meV_per_atom": 44, "magnetic_order": "ferromagnetic", "kind_of_order_is_decided_in_this_method": false}, "notes_on_the_results": {"notes": ["They are fitted to E = −Σ J e·e over pairs of unit vectors, so a positive J favours parallel spins. There are 4 couplings, out to 8.0 Å, which take in those of longer bonds. Of the couplings, 1 is too small to tell from none, and taken as none. The fit misses the energies by 0.00 meV per spin, where those energies span 0.27 meV per spin. One of the orders lies 0.27 meV per spin below the calculated order.", "All of one atom's couplings add up to: Tc −0.25 meV.", "Cooled in UppASD, the model ends in another collinear order, 0.27 meV per spin below this order. In that state the Tc–Tc pairs at 4.94 Å that are parallel in this order have a mean cosine of −1.00, and the Tc–Tc pairs at 6.68 Å that are parallel in this order have a mean cosine of −1.00.", "In a classical Monte Carlo (UppASD) the cooled state orders at 0.79 K, against 1.1 K in mean field. Since that state isn't the collinear order that was calculated, neither of its temperatures is given as a value.", "The remaining notes are on the crystal's structure and ground state.", "The magnetic order is undecided, since the lowest states are too close to rank with confidence.", "Without a U, the gap in r²SCAN of a compound with moments on an open d shell can be several times too narrow."]}, "run_times": {"this_property": ["r²SCAN single point, 10 runs (22 atoms, spin-polarised): from 7 s to 14 s (both of those: 36 k-points) on 16 vCPUs, summing to 99 s.", "UppASD, classical Heisenberg Monte Carlo temperature scan with the model's ground state (1 spin and 5 couplings per cell, supercells of some thousands of spins): 27 s on 16 vCPUs (AMD EPYC).", "Together these used 34 vCPU-minutes."]}}